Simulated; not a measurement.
{"formula": "MnIn2O4", "space_group": "Fd-3m", "property": "effective masses", "method": {"name": "r²SCAN+U without spin–orbit coupling or phonons, as the bare bands' conductivity masses, averaged over each edge's carriers at 300 K", "program": "The DFT code and BoltzTraP2 26.3.1"}, "notes": ["The distance to the next band is the least at one k-point, among the states within 0.1 eV of the edge.", "Spin–orbit coupling on its heavy atoms can change the masses markedly.", "The moments are held in their order, which a real crystal may have lost at 300 K. Another order, even of nearly the same energy, can halve or double a heavy mass.", "These masses can depend strongly on the U, and with the same U two codes differed by a quarter in one of our tests. Real carriers in such a crystal may hop as small polarons, which are left out.", "Coordinates of k are in the reciprocal axes of the conventional cell.", "The remaining notes are on the crystal's structure and ground state.", "In our tests on oxides of divalent Mn or Ni, the gap in r²SCAN with a U was mostly too narrow, by up to 1.8 eV.", "r²SCAN+U can choose the wrong magnetic order, or give one to a crystal that really has none."], "caution": "Some of these results are doubtful; see the notes after them.", "values": {"electron_mass_mₑ": 0.26, "electron_density_of_states_mass_mₑ": 0.25, "effective_density_of_conduction_states_at_300_K_per_cm3": 3.2e+18, "conduction_bottom_at": "Γ", "distance_to_the_next_conduction_band_of_its_spin_eV": 3.57, "hole_mass_mₑ": 4.7, "hole_density_of_states_mass_mₑ": 23, "effective_density_of_valence_states_at_300_K_per_cm3": 2.7e+21, "valence_top_at": "near k = (0.3, 0.3, 0)", "distance_to_the_next_valence_band_of_its_spin_eV": 0.0}, "structure": {"origin_choice": 2, "cell": {"a": 9.049}, "sites": [["Mn", "8a", 0.125, 0.125, 0.125], ["In", "16d", 0.5, 0.5, 0.5], ["O", "32e", 0.2589, 0.2589, 0.2589]], "relaxed_in": "r²SCAN+U (U = 1.7 eV on Mn)", "starting_structure": "a calculated one from the Open Quantum Materials Database"}, "ground_state": {"method": "r²SCAN+U", "program": "dft", "energy_above_hull_meV_per_atom": 0, "magnetic_order": "antiferromagnetic"}, "notes_on_the_results": {"notes": ["The valence band comes within 0.02 eV of its top at Γ too."], "on_the_method": {"known_error": "We have no test on magnets or on bands as narrow as its holes', whose masses depend strongly on the functional and the U, and whose real carriers often hop as small polarons."}}, "run_times": {"this_property": ["r²SCAN+U single point with band energies, 2 runs (14 atoms, 6×6×6 k-mesh, spin-polarised): 17 s (bands at 1 k-point) and 31 s (bands at 20 k-points) on 4 vCPUs (AMD EPYC).", "r²SCAN+U single point with band energies, 5 runs (14 atoms, 6×6×6 k-mesh, spin-polarised): from 18 s (bands at 31 k-points) to 57 s (bands at 320 k-points) on 16 vCPUs (AMD EPYC), summing to 2.7 min.", "BoltzTraP2, band interpolation and Boltzmann transport (14 atoms, 8 bands, 280 irreducible k-points): 14 s on 4 vCPUs (AMD EPYC).", "Together these used 48 vCPU-minutes."]}}